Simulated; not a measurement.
{"formula": "ZrB2", "space_group": "P6/mmm", "property": "the elastic constants, and the bulk, shear and Young's moduli", "method": {"name": "small strains, starting from the crystal as relaxed in MS2", "program": "VASP 6.6.1", "run_in": "MS2", "as_run": ["VASP strained the relaxed crystal, in MS2."], "in_general": "The cell is strained slightly along each independent direction, its atoms are relaxed, and the elastic constants are read from the stresses, in the ground state's own method and magnetic order. The moduli are Hill's means for a dense polycrystal at 0 K. They say how a perfect crystal gives at first, and nothing of when it yields or breaks. Our DFT code, VASP or ABINIT gives the forces and stresses, and our own scripts fit the constants to them. Outside our DFT code they also relax the atoms, and they correct VASP's stress for its cutoff."}, "notes": ["VASP strained the relaxed crystal, in MS2."], "values": {"bulk_modulus_in_GPa": 249, "shear_modulus_in_GPa": 246, "Young's_modulus_in_GPa": 554}, "structure": {"cell": {"a": 3.148, "c": 3.556}, "sites": [["Zr", "1a", 0, 0, 0], ["B", "2d", "1/3", "2/3", 0.5]], "relaxed_in": "MS2", "starting_structure": "a measured one from the Crystallography Open Database"}, "notes_on_the_results": {"notes": ["Elastic constants in GPa (atoms relaxed under strains of about 2%, x along a and y in the plane of a and b): C₁₁ = 597, C₁₂ = 54.9, C₁₃ = 126, C₃₃ = 438, C₄₄ = 268.", "A polycrystal, by Hill's mean: bulk modulus 249 GPa, shear modulus 246 GPa, Young's modulus 554 GPa, Poisson's ratio 0.13."]}, "run_times": {"this_calculation": ["The learned potential PET-OMat, finite-difference Hessian to precondition DFT's relaxation, 4 runs (3 atoms): 1 to 11 s each on 4 vCPUs (AMD EPYC), summing to 23 s.", "VASP, MS2 relaxation in a fixed cell for the elastic constants, 4 runs (3 atoms, 11,109 k-points): from 49 s (1 step) to 5.8 min (2 steps) on 16 vCPUs, summing to 13 min.", "Together these used 3.4 vCPU-hours."]}}